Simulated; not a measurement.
{"formula": "TiMnP", "space_group": "Pnma", "property": "magnetic moments under pressure", "method": {"name": "r²SCAN, from cells of slightly less and more volume with the shape and atoms relaxed, at 0 K", "program": "dft", "known_error": "In our tests of r²SCAN on three strongly magnetic metals, the net moment's fall with pressure was within 12% of the measured one in two of them, but three times too small in YFe₂, and in 29 crystals whose d ln m/d ln V was 1 or more, another meta-GGA found no magnetic order in half, and typically differed by a factor of two in the rest."}, "notes": ["r²SCAN can give V, Cr or Mn moments that are too large, or that the real metal lacks, and may then make it far too soft. In one test, on ten metals in which a third or more of the atoms were of those elements and had at least 1 μB, three bulk moduli were 24 to 43% below the measured ones, and the rest within 18%.", "The remaining notes are on the crystal's structure and ground state.", "r²SCAN can give a metal moments that are too large, or that the real one lacks, and can choose the wrong order."], "values": {"log_moment_slope_with_log_volume": 2.46, "hydrostatic_bulk_modulus_GPa": 164}, "structure": {"cell": {"a": 6.152, "b": 3.461, "c": 7.282}, "sites": [["Ti", "4c", 0.0373, 0.25, 0.1734], ["Mn", "4c", 0.1376, 0.25, 0.561], ["P", "4c", 0.2576, 0.25, 0.8679]], "relaxed_in": "r²SCAN", "starting_structure": "a calculated one from the Open Quantum Materials Database"}, "ground_state": {"method": "r²SCAN", "program": "dft", "energy_above_hull_meV_per_atom": 0, "magnetic_order": "ferromagnetic"}, "notes_on_the_results": {"notes": ["With 2% less and more volume (steps of 0.02 in ln V), and the shape and atoms relaxed, in the same magnetic order, the pressure changes by +3.46 and −3.08 GPa, which is a bulk modulus of 164 GPa. Each 1% of volume changes a by 0.31%, b by 0.33% and c by 0.36%.", "The integral of the spin density's size, which is 0.99 μB per atom, changes by −4.75% when squeezed and by +5.07% when stretched, so d ln m/d ln V is 2.46. The net moment changes by −0.011 and +0.008 μB per formula unit."]}, "run_times": {"this_property": ["r²SCAN relaxation in a fixed cell, 6 runs (12 atoms, 588 k-points, spin-polarised): from 23 s (1 step) to 40 s (4 steps) on 16 vCPUs (AMD EPYC), summing to 3.1 min."]}}